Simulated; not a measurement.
{"material": "amorphous SiO₂/largely crystalline HfO₂ with an oxide layer of 75% Mo and 25% Ba", "family": "dipole layers between amorphous silica and largely crystalline hafnia", "design": {"dopant": "Mo", "codopant": "Ba", "share": 25}, "added_cations_1e14_per_cm2": {"Ba": 1.81, "Mo": 5.44}, "method": "Learned potentials made this structure. NEP89 quenched the two films, and PET-MAD relaxed them, and then, with every mass set to 25 u, melted the middle of the stack at 5000 K, held it at 3200 K for 4.5 ps, cooled it to 1400 K in 9 ps and then to 100 K, and relaxed it. r²SCAN at 500 eV (PAW, Γ point, dipole correction) then relaxed it for up to 12 steps, towards 0.12 eV/Å. Atoms tagged 0 stayed where the potentials put them, and those tagged 2 moved as one body. The undoped stacks' and crystalline oxides' values were calculated beforehand in the DFT code, with the same PAW files. A threshold shift is the vacuum step of a blank, which is the same stack with a layer of HfO₂, less this stack's.", "check_against_measurements": "This method missed its check: for six elements, differences between mean shifts were 0.32 V off, where 0.25 was allowed and predicting no change gives 0.44. That supports a large change's direction, and not its size. The other quantities are unchecked. No measured shift was compared for Ba. No measured shift was compared for Mo.", "limits": "There is no silicon channel, gate metal or fixed charge, and the layer was put at the interface by hand. The potentials have no explicit long-range electrostatics. PET-MAD's energies favour large dipoles more than r²SCAN's do, so it probably exaggerates differences between layers. The slab's free faces can set its gap. The melt's height is fixed by an assumed volume for each oxide, which the added thickness mostly repeats.", "note": "This is one small glass. Its step scatters from glass to glass by 0.6 to 1.2 V, depending on the layer, so only the mean of many is a prediction. A state's shares are as the DFT code divides it among the atoms, and another division would give other shares.", "zero_of_the_shifts": "The blank only adds HfO₂ to HfO₂, which should shift nothing, yet its vacuum step lies 0.26 ± 0.05 V from that of the stack with no layer, for an unknown cause. So the zero of these shifts is unsure by about that much, and those from the blank were mostly more negative than the measured ones.", "threshold_shift_of_all_cells_V": {"mean": -0.727, "standard_error": 0.089, "cells": 125, "mean_from_the_stack_with_no_layer": -0.458}, "r2SCAN": {"vacuum_step_hafnia_less_silica_eV": -1.492, "slab_gap_eV": 2.304, "highest_filled_state_shares": {"O": 0.94, "Si": 0.04, "Hf": 0.0, "Ba": 0.01, "Mo": 0.01}, "lowest_empty_state_shares": {"O": 0.38, "Si": 0.01, "Hf": 0.01, "Ba": 0.0, "Mo": 0.6}, "threshold_shift_V": -0.101, "largest_force_left_eV_per_angstrom": 0.087, "dopants": {"Ba": {"effective_coordination_number": 4.68, "oxygen_bond_angstrom": 2.652, "share_of_its_oxygens_on_Si": 0.5, "share_of_its_oxygens_on_Hf": 0.0}, "Mo": {"effective_coordination_number": 4.04, "oxygen_bond_angstrom": 1.789, "share_of_its_oxygens_on_Si": 0.25, "share_of_its_oxygens_on_Hf": 0.25}}, "Si_O_Si_bridges": 44, "oxygens_on_one_Si": 8, "O_O_bonds": 0}, "structure_from_the_learned_potentials": {"cell_angstrom": [10.5, 10.5, 31.0], "elements": "O O O Si O O Si O O Si Si Si O O Si Si O Si O Si O Si Si Si O O Si O Si O O O Si Si O O Si O O Si O O Si O O O O O O O O O O Si O Si Si O O Si O O O O O O O O Si O O O O O O O Hf Hf Hf Hf Hf Hf O Hf O Hf O O O O Hf O Hf O O O Hf O O Hf O O O O O O Hf Hf O O O O Hf Hf O O O O O O O O O O Hf O O O O O Hf Hf Hf Hf O Hf O Hf O O O O O Hf Ba O O O O O Mo O O Mo O O O O O O Mo Mo Ba Mo O O O O O Mo O O", "tags": "1001000010000011101111011111001000101000010000101111001100011000011101012112222121111112122211222211221111112121212121112122212122112222121212211111111111111111111111111111", "positions_angstrom": [[1.078, 10.329, 12.893], [1.394, 6.51, 7.665], [8.62, 4.161, 5.408], [0.766, 6.753, 11.392], [8.257, 10.079, 8.947], [5.277, 7.773, 5.879], [3.845, 8.242, 6.447], [9.301, 0.424, 6.846], [4.967, 8.42, 10.357], [4.896, 7.31, 9.158], [1.675, 0.043, 9.033], [8.517, 4.153, 8.536], [9.757, 8.275, 7.579], [2.667, 0.768, 7.996], [8.257, 9.908, 10.526], [6.83, 2.029, 11.306], [5.499, 2.175, 12.255], [6.628, 7.547, 6.733], [4.446, 5.915, 9.868], [2.449, 0.114, 12.094], [3.983, 2.238, 10.117], [9.931, 10.183, 12.762], [4.367, 3.67, 6.45], [4.745, 8.393, 11.966], [9.724, 10.242, 11.14], [10.126, 5.732, 11.896], [7.655, 8.047, 12.541], [1.018, 7.698, 12.692], [2.022, 5.938, 6.282], [6.277, 7.185, 8.3], [8.854, 8.995, 13.199], [3.202, 4.806, 6.316], [3.911, 0.792, 6.986], [8.727, 9.536, 7.497], [6.498, 2.547, 9.799], [3.847, 7.892, 8.051], [1.257, 7.861, 14.361], [3.892, 2.138, 6.028], [4.679, 3.568, 8.04], [0.535, 7.675, 8.385], [0.061, 2.708, 6.576], [9.355, 1.037, 13.452], [7.195, 4.681, 6.078], [7.486, 8.92, 6.665], [1.434, 8.998, 8.629], [0.747, 5.16, 5.566], [9.993, 10.163, 18.066], [3.81, 9.864, 6.205], [0.215, 7.28, 9.955], [7.232, 0.482, 11.2], [6.091, 8.696, 12.844], [2.95, 1.638, 12.463], [7.202, 4.192, 7.616], [10.064, 4.243, 6.227], [7.815, 8.409, 10.939], [3.683, 5.699, 11.298], [5.148, 2.332, 8.968], [7.341, 6.294, 6.017], [0.371, 0.977, 8.832], [4.021, 2.579, 11.694], [2.231, 0.036, 10.519], [2.702, 7.331, 5.693], [9.688, 4.899, 7.678], [8.979, 2.593, 8.652], [5.714, 4.137, 5.6], [2.117, 5.919, 11.076], [3.928, 4.209, 11.934], [8.489, 4.683, 10.057], [9.943, 1.676, 7.7], [4.268, 6.848, 12.306], [5.21, 1.019, 7.981], [3.68, 9.558, 12.427], [9.992, 0.844, 25.592], [3.267, 7.26, 21.166], [4.744, 1.911, 19.763], [1.243, 3.238, 23.576], [2.995, 4.655, 24.058], [1.243, 1.992, 25.164], [8.249, 7.237, 25.167], [10.01, 5.314, 20.006], [6.495, 4.656, 24.057], [8.301, 2.86, 21.454], [6.486, 1.889, 21.55], [8.057, 8.4, 21.415], [8.232, 4.204, 19.886], [2.976, 0.592, 19.935], [6.236, 7.261, 21.178], [8.254, 8.486, 23.585], [4.755, 4.75, 20.19], [1.244, 5.765, 23.777], [9.996, 9.901, 24.07], [1.246, 8.487, 23.584], [1.2, 2.862, 21.46], [6.321, 5.974, 18.29], [9.999, 8.533, 25.547], [2.994, 8.535, 25.54], [8.244, 1.99, 25.162], [2.992, 3.288, 25.533], [4.796, 3.611, 17.501], [6.712, 5.536, 20.237], [9.993, 3.286, 25.538], [4.744, 0.517, 23.774], [9.997, 9.335, 21.706], [9.658, 7.651, 16.913], [6.493, 9.71, 21.962], [1.466, 9.583, 19.881], [4.746, 8.607, 21.479], [2.805, 5.537, 20.21], [4.746, 5.769, 23.769], [10.164, 5.4, 17.98], [6.492, 3.286, 25.528], [2.926, 4.398, 21.943], [2.992, 9.903, 24.067], [6.514, 0.587, 19.933], [2.999, 6.092, 25.586], [6.58, 4.389, 21.947], [8.246, 0.513, 23.778], [8.587, 6.687, 20.513], [3.01, 1.889, 21.556], [8.357, 5.584, 15.74], [2.994, 0.847, 25.589], [10.379, 3.82, 15.809], [1.242, 0.515, 23.779], [4.742, 3.243, 23.574], [6.494, 9.904, 24.066], [8.375, 1.545, 19.839], [6.496, 6.093, 25.585], [4.743, 9.829, 19.927], [8.25, 3.238, 23.576], [8.247, 5.766, 23.774], [9.999, 0.291, 20.022], [4.746, 3.102, 21.423], [4.743, 1.993, 25.158], [4.747, 7.239, 25.164], [9.995, 6.091, 25.59], [9.996, 4.652, 24.062], [8.02, 9.579, 19.875], [1.246, 7.238, 25.169], [3.246, 5.989, 18.261], [6.497, 8.535, 25.538], [3.002, 9.71, 21.963], [4.745, 8.491, 23.582], [6.492, 0.846, 25.587], [1.439, 8.399, 21.414], [6.432, 4.646, 14.046], [9.79, 3.605, 13.388], [4.834, 8.115, 17.422], [0.926, 6.686, 20.515], [0.269, 9.053, 14.987], [4.722, 1.562, 15.684], [4.8, 6.393, 17.397], [6.256, 0.97, 17.932], [10.001, 4.326, 21.861], [9.992, 5.548, 16.202], [7.593, 6.537, 12.949], [1.289, 4.198, 19.904], [7.841, 3.054, 11.989], [2.743, 8.13, 14.758], [8.022, 9.648, 16.014], [4.904, 5.98, 15.714], [9.494, 4.043, 11.62], [4.751, 1.886, 17.402], [4.774, 9.462, 15.217], [9.492, 2.285, 14.858], [1.116, 1.548, 19.843], [9.996, 1.703, 21.752], [3.229, 0.988, 17.938], [7.873, 2.562, 15.315], [0.626, 6.452, 15.038], [9.63, 9.348, 16.495], [10.18, 1.089, 15.9], [0.181, 3.138, 10.875]]}, "structure_after_r2SCAN": {"cell_angstrom": [10.5, 10.5, 31.0], "elements": "O O O Si O O Si O O Si Si Si O O Si Si O Si O Si O Si Si Si O O Si O Si O O O Si Si O O Si O O Si O O Si O O O O O O O O O O Si O Si Si O O Si O O O O O O O O Si O O O O O O O Hf Hf Hf Hf Hf Hf O Hf O Hf O O O O Hf O Hf O O O Hf O O Hf O O O O O O Hf Hf O O O O Hf Hf O O O O O O O O O O Hf O O O O O Hf Hf Hf Hf O Hf O Hf O O O O O Hf Ba O O O O O Mo O O Mo O O O O O O Mo Mo Ba Mo O O O O O Mo O O", "tags": "1001000010000011101111011111001000101000010000101111001100011000011101012112222121111112122211222211221111112121212121112122212122112222121212211111111111111111111111111111", "positions_angstrom": [[1.073, 10.321, 12.891], [1.394, 6.51, 7.665], [8.62, 4.161, 5.408], [0.742, 6.728, 11.383], [8.257, 10.079, 8.947], [5.277, 7.773, 5.879], [3.845, 8.242, 6.447], [9.301, 0.424, 6.846], [4.96, 8.423, 10.354], [4.896, 7.31, 9.158], [1.675, 0.043, 9.033], [8.517, 4.153, 8.536], [9.757, 8.275, 7.579], [2.667, 0.768, 7.996], [8.238, 9.888, 10.525], [6.854, 2.022, 11.288], [5.528, 2.228, 12.241], [6.628, 7.547, 6.733], [4.442, 5.915, 9.862], [2.451, 0.107, 12.099], [3.99, 2.225, 10.115], [9.929, 10.139, 12.751], [4.367, 3.67, 6.45], [4.735, 8.391, 11.962], [9.71, 10.208, 11.135], [10.118, 5.698, 11.914], [7.643, 8.025, 12.539], [0.978, 7.689, 12.675], [2.022, 5.938, 6.282], [6.277, 7.185, 8.3], [8.865, 8.941, 13.196], [3.202, 4.806, 6.316], [3.911, 0.792, 6.986], [8.727, 9.536, 7.497], [6.504, 2.55, 9.79], [3.847, 7.892, 8.051], [1.25, 7.761, 14.34], [3.892, 2.138, 6.028], [4.679, 3.568, 8.04], [0.535, 7.675, 8.385], [0.061, 2.708, 6.576], [9.328, 0.961, 13.466], [7.195, 4.681, 6.078], [7.486, 8.92, 6.665], [1.434, 8.998, 8.629], [0.747, 5.16, 5.566], [10.184, 10.006, 18.089], [3.81, 9.864, 6.205], [0.2, 7.263, 9.948], [7.208, 0.461, 11.193], [6.084, 8.681, 12.841], [2.97, 1.63, 12.459], [7.202, 4.192, 7.616], [10.064, 4.243, 6.227], [7.8, 8.386, 10.939], [3.671, 5.7, 11.287], [5.148, 2.332, 8.968], [7.341, 6.294, 6.017], [0.371, 0.977, 8.832], [4.03, 2.579, 11.685], [2.224, 0.031, 10.524], [2.702, 7.331, 5.693], [9.688, 4.899, 7.678], [8.979, 2.593, 8.652], [5.714, 4.137, 5.6], [2.105, 5.917, 11.069], [3.907, 4.206, 11.917], [8.509, 4.668, 10.059], [9.943, 1.676, 7.7], [4.262, 6.844, 12.295], [5.21, 1.019, 7.981], [3.662, 9.535, 12.433], [10.202, 0.473, 25.652], [3.474, 6.936, 21.173], [4.948, 1.585, 19.824], [1.452, 2.866, 23.636], [3.205, 4.284, 24.118], [1.452, 1.621, 25.224], [8.458, 6.866, 25.227], [10.208, 4.983, 20.026], [6.704, 4.285, 24.117], [8.507, 2.532, 21.512], [6.687, 1.552, 21.622], [8.27, 8.055, 21.469], [8.443, 3.865, 19.934], [3.184, 0.25, 20.0], [6.445, 6.93, 21.212], [8.464, 8.115, 23.645], [4.954, 4.418, 20.276], [1.454, 5.394, 23.837], [10.205, 9.53, 24.13], [1.456, 8.116, 23.644], [1.405, 2.528, 21.513], [6.49, 5.603, 18.35], [10.208, 8.162, 25.607], [3.204, 8.164, 25.6], [8.453, 1.619, 25.222], [3.202, 2.916, 25.592], [4.983, 3.269, 17.515], [6.922, 5.198, 20.294], [10.203, 2.915, 25.598], [4.953, 0.146, 23.833], [10.207, 8.988, 21.782], [9.755, 7.516, 16.934], [6.704, 9.365, 22.017], [1.647, 9.24, 19.937], [4.956, 8.262, 21.535], [2.988, 5.193, 20.281], [4.955, 5.398, 23.829], [10.279, 5.248, 17.998], [6.701, 2.915, 25.588], [3.109, 4.048, 21.998], [3.202, 9.532, 24.126], [6.725, 0.251, 20.014], [3.208, 5.721, 25.646], [6.8, 4.046, 22.0], [8.456, 0.142, 23.838], [8.792, 6.339, 20.581], [3.219, 1.546, 21.62], [8.356, 5.481, 15.826], [3.203, 0.476, 25.648], [10.409, 3.774, 15.721], [1.451, 0.144, 23.839], [4.951, 2.872, 23.634], [6.703, 9.533, 24.126], [8.574, 1.215, 19.921], [6.705, 5.722, 25.645], [4.957, 9.493, 19.995], [8.459, 2.866, 23.636], [8.456, 5.395, 23.834], [10.208, -0.028, 20.106], [4.951, 2.761, 21.479], [4.952, 1.621, 25.218], [4.956, 6.868, 25.224], [10.204, 5.72, 25.65], [10.205, 4.281, 24.122], [8.257, 9.24, 19.939], [1.455, 6.867, 25.228], [3.39, 5.567, 18.317], [6.706, 8.164, 25.598], [3.208, 9.36, 22.018], [4.954, 8.12, 23.642], [6.701, 0.475, 25.646], [1.644, 8.056, 21.467], [6.477, 4.552, 13.967], [9.992, 3.415, 13.272], [4.937, 7.715, 17.57], [1.121, 6.328, 20.605], [0.312, 8.976, 15.003], [4.947, 1.149, 15.768], [4.947, 5.994, 17.481], [6.478, 0.655, 18.022], [10.203, 3.976, 21.912], [10.004, 5.485, 16.23], [7.566, 6.525, 12.974], [1.467, 3.858, 19.939], [7.925, 2.993, 11.958], [2.748, 7.948, 14.733], [8.094, 9.51, 16.114], [5.016, 5.7, 15.766], [9.588, 3.978, 11.574], [4.968, 1.537, 17.465], [4.867, 9.05, 15.345], [9.547, 2.224, 14.853], [1.336, 1.214, 19.912], [10.206, 1.352, 21.812], [3.45, 0.624, 18.004], [7.928, 2.577, 15.251], [0.556, 6.373, 14.976], [9.716, 9.226, 16.534], [10.14, 1.006, 15.923], [0.294, 3.206, 10.719]]}, "run_times": ["melt and quench of 2 cells with the learned potential PET-MAD, 64 runs (172 atoms): 2,215 to 5,011 s each on 4 vCPUs (AMD EPYC, Intel Xeon).", "r²SCAN relaxation, 128 runs (172 atoms): 112 to 2,247 s each on 16 vCPUs (AMD EPYC, Intel Xeon).", "HSE06 single point, 4 runs (172 atoms): 556 to 752 s each on 16 vCPUs (AMD EPYC, Intel Xeon)."]}